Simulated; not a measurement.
{"material": "amorphous Hf₅₁Ta₂₆Al₁₅Zr₈ oxide", "family": "optical oxide films and glasses", "design": {"base": "Hf", "second": "Al", "second_percent": 15, "third": "Zr", "third_percent": 8, "fourth": "Ta", "fourth_percent": 26}, "nominal_atomic_percent": {"Al": 4.91, "Hf": 16.69, "O": 67.27, "Ta": 8.51, "Zr": 2.62}, "method": "One cell of this glass, which learned potentials quenched from the melt and DFT then relaxed. One cell's values scatter about the glass's. Springs kept the hot anions from pairing. So fast a quench leaves more disorder than a real glass has, and the composition may really crystallise or unmix. VASP then calculated the cells in r²SCAN+rVV10 at one k-point, without spin. A cell counts as relaxed if no force is over 0.15 eV/Å. A learned potential proposes how the ions follow a strain or a field, and directions in which it slides are pinned. That can leave one cell's modulus a fifth too high. The moduli are Voigt's averages, an upper bound. Neighbours are counted within 1.32 times the cation's usual distance to its three nearest anions, and their means are over the cations. The mean bond length averages each kind of bond's median. The formation energy is from the elements' crystals and molecules, whose runs had their own cutoff and k-meshes, with no correction. The electrons' responses are plain r²SCAN's. The spectrum is of independent electrons on a finer mesh, with the empty bands raised by HSE06's shift. Tauc's line is fitted where α is 30,000 to 200,000 per cm, and no gap is given where it ends well below the cells' lowest transitions. The index is at 633 nm, from ε∞ in a finite field, with that spectrum's dispersion.", "check_against_measurements": {"summary": "Against measurements on dense films and bulk glasses of oxides and oxynitrides, this method's mean error, and its root-mean-square error in a change, were: density 1% low and 5% (45 cases); Young's modulus 18% low and 21% (29 cases); index 1% high and 3% (34 cases); dielectric constant κ 3% low and 37% (76 cases); Tauc gap 13% low and 23% (31 cases, and 1 with no value). Over amorphous materials of all sorts, they were 1% high and 2% for 50 bond lengths, and 1% high and 13% for 53 coordination numbers. No formation energy or thermal conductivity was compared.", "properties": {"density": {"bar": "met", "least_change_taken_as_resolved": "12%"}, "Young's modulus": {"bar": "missed, with an error in a change of 21% (23% among films), against a bar of 11% and 64% for predicting no change", "least_change_taken_as_resolved": "26%"}, "refractive index": {"bar": "missed, with an error in a change of 4.1% among films, against a bar of 3.5% and 19% for predicting no change", "least_change_taken_as_resolved": "7%"}, "dielectric constant κ": {"bar": "missed, with an error in a change of 37% (45% among films), against a bar of 15% and 90% for predicting no change", "least_change_taken_as_resolved": "57%"}, "Tauc gap": {"bar": "missed, with an error in a change of 23%, against a bar of 9% and 39% for predicting no change", "least_change_taken_as_resolved": "26%"}, "mean bond length": {"bar": "missed, with an error in a change of 2.7% among films, against a bar of 2% and 22% for predicting no change", "least_change_taken_as_resolved": "4%"}, "mean coordination number": {"bar": "missed, with an error in a change of 13% (15% among films), against a bar of 10% and 69% for predicting no change", "least_change_taken_as_resolved": "17%"}}}, "atoms_in_the_cell": {"Al": 5, "Hf": 17, "O": 68, "Ta": 9, "Zr": 2}, "density_g_per_cm3": 8.206, "youngs_modulus_gpa": 132.312, "mean_coordination": 6.182, "mean_bond_length_angstrom": 2.052, "formation_energy_ev_per_atom": -3.434, "bulk_modulus_gpa": 88.69, "shear_modulus_gpa": 52.867, "failures": [], "structure_from_the_learned_potential": {"cubic_cell_side_angstrom": 10.72, "positions_angstrom": {"Al": [[1.766, 3.694, 3.215], [5.419, 1.806, 9.758], [1.394, 2.441, 5.669], [8.605, 0.856, 2.362], [8.399, 3.53, 2.793]], "Hf": [[2.773, 2.267, 0.233], [7.983, 7.549, 7.878], [2.058, 9.085, 5.175], [0.664, 9.85, 1.641], [1.291, 7.52, 7.992], [6.849, 5.92, 5.229], [2.247, 6.213, 0.751], [10.119, 4.845, 5.897], [10.293, 2.639, 0.727], [9.294, 7.457, 0.066], [7.799, 8.848, 2.893], [6.577, 6.303, 1.795], [7.268, 2.518, 5.409], [3.06, 9.798, 9.941], [3.634, 6.047, 3.727], [1.572, 4.382, 8.795], [4.037, 8.842, 2.229]], "O": [[5.533, 5.359, 3.471], [8.448, 2.347, 1.321], [0.257, 6.534, 0.84], [3.935, 0.872, 9.599], [1.453, 9.58, 8.66], [4.796, 9.421, 6.747], [8.177, 6.231, 9.448], [0.529, 3.196, 7.211], [8.037, 3.427, 9.029], [10.563, 9.167, 10.705], [8.405, 5.997, 6.581], [5.581, 1.037, 5.886], [6.645, 9.692, 4.397], [10.055, 7.854, 8.465], [1.393, 2.794, 1.651], [10.46, 6.322, 4.652], [10.442, 3.86, 9.696], [8.123, 1.976, 3.678], [3.183, 2.577, 6.394], [8.105, 4.355, 4.451], [2.074, 0.305, 0.627], [1.379, 9.415, 3.386], [1.654, 6.376, 9.515], [5.98, 4.019, 6.081], [3.604, 8.045, 8.88], [8.534, 6.01, 1.372], [7.349, 8.024, 0.787], [2.516, 2.159, 4.045], [5.818, 8.113, 2.623], [5.462, 3.335, 8.916], [3.979, 6.686, 1.747], [8.434, 9.322, 6.844], [0.263, 9.116, 6.128], [3.382, 7.984, 4.007], [7.752, 6.903, 3.671], [1.813, 2.422, 9.336], [5.404, 2.431, 3.849], [6.934, 4.159, 1.996], [9.879, 1.294, 9.838], [3.529, 4.061, 2.486], [7.525, 10.401, 1.548], [0.588, 3.682, 4.641], [10.31, 0.783, 1.827], [0.606, 5.702, 7.285], [1.665, 5.583, 2.742], [2.426, 8.516, 0.851], [4.871, 9.485, 0.375], [5.957, 6.086, 8.014], [9.992, 4.112, 2.303], [5.895, 5.378, 0.093], [4.147, 10.622, 3.287], [2.734, 7.686, 6.547], [6.69, 0.631, 9.705], [2.934, 4.632, 4.946], [7.957, 0.728, 6.016], [3.328, 5.018, 7.872], [8.398, 9.149, 9.565], [0.348, 1.055, 5.244], [2.838, 0.044, 5.75], [6.193, 8.569, 8.754], [9.679, 8.269, 2.18], [4.708, 6.237, 5.745], [9.092, 10.242, 3.855], [9.93, 0.783, 7.493], [2.656, 4.408, 10.647], [4.915, 2.372, 0.749], [6.567, 7.814, 6.287], [8.803, 3.155, 6.622]], "Ta": [[6.659, 4.819, 9.229], [3.958, 1.094, 4.698], [6.681, 9.604, 10.377], [4.074, 4.25, 6.4], [9.765, 10.566, 5.644], [4.67, 7.645, 7.351], [5.247, 3.428, 2.32], [6.606, 9.956, 6.146], [9.639, 2.603, 8.35]], "Zr": [[10.152, 6.17, 2.723], [10.164, 10.033, 8.907]]}}, "structure_relaxed_by_dft": {"cubic_cell_side_angstrom": 10.708, "positions_angstrom": {"Al": [[1.784, 3.7, 3.237], [5.379, 1.826, 9.701], [1.413, 2.443, 5.677], [8.623, 0.854, 2.338], [8.434, 3.516, 2.791]], "Hf": [[2.784, 2.28, 0.293], [7.968, 7.547, 7.866], [2.077, 9.075, 5.18], [0.677, 9.823, 1.662], [1.272, 7.505, 7.975], [6.851, 5.914, 5.201], [2.26, 6.226, 0.745], [10.094, 4.846, 5.888], [10.323, 2.638, 0.712], [9.299, 7.453, 0.045], [7.805, 8.836, 2.881], [6.589, 6.29, 1.772], [7.278, 2.508, 5.389], [3.048, 9.805, 9.943], [3.629, 6.036, 3.72], [1.542, 4.383, 8.822], [4.065, 8.825, 2.214]], "O": [[5.533, 5.348, 3.444], [8.473, 2.35, 1.309], [0.274, 6.558, 0.837], [3.889, 0.897, 9.569], [1.438, 9.556, 8.691], [4.771, 9.389, 6.67], [8.115, 6.232, 9.438], [0.553, 3.171, 7.232], [7.995, 3.417, 9.013], [10.515, 9.2, 0.003], [8.38, 5.978, 6.579], [5.591, 1.041, 5.895], [6.638, 9.676, 4.383], [10.03, 7.825, 8.501], [1.399, 2.793, 1.691], [10.43, 6.324, 4.653], [10.383, 3.897, 9.678], [8.134, 1.962, 3.663], [3.198, 2.573, 6.413], [8.132, 4.346, 4.449], [2.133, 0.297, 0.698], [1.24, 9.382, 3.464], [1.648, 6.376, 9.509], [6.0, 4.021, 6.038], [3.594, 8.045, 8.88], [8.547, 6.008, 1.341], [7.341, 8.012, 0.771], [2.529, 2.166, 4.059], [5.83, 8.098, 2.621], [5.4, 3.343, 8.826], [3.998, 6.687, 1.736], [8.445, 9.3, 6.812], [0.286, 9.112, 6.176], [3.346, 7.98, 3.967], [7.764, 6.886, 3.641], [1.671, 2.399, 9.471], [5.408, 2.401, 3.812], [6.983, 4.168, 2.027], [9.829, 1.294, 9.82], [3.539, 4.046, 2.48], [7.527, 10.393, 1.513], [0.601, 3.69, 4.657], [10.33, 0.786, 1.811], [0.577, 5.69, 7.298], [1.679, 5.587, 2.745], [2.406, 8.507, 0.881], [4.862, 9.477, 0.354], [5.896, 6.07, 8.001], [10.013, 4.118, 2.293], [5.864, 5.294, 0.118], [4.121, 10.584, 3.31], [2.719, 7.656, 6.537], [6.64, 0.636, 9.659], [2.961, 4.61, 4.949], [7.965, 0.713, 5.985], [3.27, 5.027, 7.857], [8.375, 9.146, 9.529], [0.348, 1.073, 5.244], [2.814, 0.066, 5.775], [6.187, 8.566, 8.712], [9.67, 8.26, 2.164], [4.712, 6.234, 5.723], [9.082, 10.231, 3.826], [9.918, 0.781, 7.474], [2.66, 4.407, 10.638], [4.938, 2.386, 0.718], [6.57, 7.798, 6.271], [8.809, 3.137, 6.601]], "Ta": [[6.64, 4.809, 9.212], [3.96, 1.09, 4.719], [6.684, 9.612, 10.37], [4.095, 4.249, 6.427], [9.772, 10.543, 5.625], [4.657, 7.635, 7.342], [5.279, 3.444, 2.304], [6.605, 9.935, 6.136], [9.63, 2.595, 8.337]], "Zr": [[10.152, 6.172, 2.708], [10.151, 10.034, 8.895]]}}, "run_times": ["melt and quench on the learned potential PET-MAD-S 1.6 (with VASP's single points, to correct its pressure), 6 runs (97 to 104 atoms): 4,900 to 7,391 s each on 4 vCPUs (AMD EPYC).", "r²SCAN+rVV10 relaxation in VASP, 6 runs (97 to 104 atoms): 481 to 2,062 s each on 16 vCPUs (AMD EPYC, Intel Xeon).", "r²SCAN response to a field in VASP, 4 runs (97 to 104 atoms): 928 to 2,344 s each on 16 vCPUs (AMD EPYC, Intel Xeon).", "r²SCAN+rVV10 force constants in VASP, 4 runs (97 to 104 atoms): 435 to 1,098 s each on 16 vCPUs (AMD EPYC, Intel Xeon).", "r²SCAN+rVV10 elastic constants in VASP, 6 runs (97 to 104 atoms): 991 to 1,430 s each on 16 vCPUs (AMD EPYC, Intel Xeon).", "HSE06 levels in VASP, 4 runs (97 to 104 atoms): 206 to 369 s each on 16 vCPUs (AMD EPYC, Intel Xeon).", "r²SCAN optical spectrum in VASP, 4 runs (97 to 104 atoms): 589 to 806 s each on 16 vCPUs (AMD EPYC, Intel Xeon)."]}